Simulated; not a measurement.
{"formula": "C20H30F6FeP", "space_group": "C2/m", "property": "magnetic ground state among collinear orders", "method": {"name": "r²SCAN+rVV10", "program": "dft", "known_error": "On insulators without a U in our tests, it told rightly whether a magnet has a net moment or is an antiferromagnet in 124 of 135, missed measured ordered moments by 0.4 μB on average, and gave an order to 9 of 22 that really have none. Its competing phases and elements may have used any of our builds. Put on one zero, their energies agreed within 0.13 meV per atom in nine of ten, but about one magnetic run in fifty ended in another state."}, "notes": ["The moments are spins alone, and a site's is that within a sphere whose radius is about 0.4 of its atom's shortest bond.", "Without a U, the gap in r²SCAN+rVV10 of a compound with moments on an open d shell can be several times too narrow."], "caution": "Some of these results are doubtful; see the notes after them.", "structure": {"cell": {"a": 13.648, "b": 9, "c": 8.535, "beta": 107.64}, "sites": [["Fe", "2a", 0, 0, 0], ["C", "4i", 0.1003, 0, 0.7074], ["C", "4i", 0.1119, 0, 0.8866], ["C", "8j", 0.1137, 0.2864, 0.9324], ["C", "8j", 0.1227, 0.1293, 0.9898], ["C", "8j", 0.143, 0.0792, 0.1559], ["C", "8j", 0.1633, 0.1742, 0.3049], ["P", "2d", 0, 0.5, 0.5], ["H", "4i", 0.1765, 0, 0.6892], ["H", "8j", 0.06, 0.0988, 0.6467], ["H", "8j", 0.0542, 0.2996, 0.815], ["H", "8j", 0.0958, 0.3602, 0.0215], ["H", "8j", 0.1304, 0.1271, 0.3956], ["H", "8j", 0.1331, 0.2864, 0.277], ["H", "8j", 0.1853, 0.3258, 0.9142], ["H", "8j", 0.2466, 0.1816, 0.3633], ["F", "4h", 0, 0.3198, 0.5], ["F", "4i", 0.3864, 0, 0.3691], ["F", "4i", 0.4498, 0, 0.6495]], "relaxed_in": "r²SCAN+rVV10", "starting_structure": "a measured one from the Crystallography Open Database"}, "values": {"magnetic_order": "ferromagnetic", "kind_of_order_is_decided_in_this_method": false, "net_moment_μB_per_formula_unit": 1.0, "magnetisation_T": 0.023, "site_moments_μB": {"Fe": 1.05}, "list_of_orders": [{"order": "spins opposed in all of the Fe–Fe pairs at 8.17 Å and all at 8.53 Å", "energy_meV_per_magnetic_atom": -0.2}, {"order": "spins opposed in all of the Fe–Fe pairs at 8.17 Å and none at 8.53 Å", "energy_meV_per_magnetic_atom": -0.2}, {"order": "spins opposed in half of the Fe–Fe pairs at 8.17 Å and all at 8.53 Å", "energy_meV_per_magnetic_atom": -0.1}, {"order": "spins opposed in half of the Fe–Fe pairs at 8.17 Å and none at 8.53 Å", "energy_meV_per_magnetic_atom": -0.1}, {"order": "parallel spins", "energy_meV_per_magnetic_atom": 0}]}, "ground_state": {"method": "r²SCAN+rVV10", "program": "dft", "energy_above_hull_meV_per_atom": 55}, "notes_on_the_results": {"notes": ["By their coarse meshes of k-points, the list's energies can be several meV off.", "Its volume ends 7% smaller than in the measured structure from which it began. The calculation leaves out thermal and zero-point expansion.", "The magnetic order is undecided, since the lowest states are too close to rank with confidence. One of them has opposed spins and no net moment, and the values are for another. The spins lie 8.2 Å or more apart and hardly couple, so they would be paramagnetic at all but the lowest temperatures.", "No state is clearly lower than this one, of those found from seven collinear starts. The list's distances and energies, per Fe, are from rougher runs with fewer k-points, on the structure relaxed from parallel spins. With the full k-points, and relaxed only where that promised a gain, the best other state lies 0.2 meV per Fe lower. That is so slight that parallel spins are shown by convention. The list leaves out further states, from 0.0 up.", "Holding a net 3 μB per Fe in place of 1 costs 1.7 eV with no atom moved, so that wasn't relaxed. Holding a net 5 μB per Fe in place of 1 costs 3.7 eV with no atom moved, so that wasn't relaxed."]}}